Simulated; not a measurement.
{"formula": "SrInI3", "space_group": "Cmcm", "property": "orbital make-up of the electronic states", "method": {"name": "r²SCAN+rVV10, with Löwdin's projections of the states", "program": "our DFT code", "known_error": "In our tests on 61 crystals, our DFT code and VASP agreed within 0.05 eV on a centre and 1 point on a share nine times in ten, but another choice of orbitals often changes a share by 10 to 60% of itself, and typically moves a centre by 0.1 eV, or by 0.3 for an early metal's d and 0.7 for a metal's p."}, "notes": ["Our DFT code projects the states on free atoms' orbitals, made orthogonal by Löwdin's method, and our own script averages over energy, so counts and shares are approximate.", "A shell's centre is the mean energy of the middle 80% of its filled states, over all its element's atoms, and its marks are the means around their 10% and 90% points. Its count includes its share of the bonds, so a formally empty shell has one too.", "Energies are from the valence-band top, and states are counted down to −17 eV. A shell may have gaps between its marks, so its centre is a mean and needn't be a level. Weight in a distant band can pull a mark far out, and the centre too.", "The shares of the highest filled and the lowest empty state are means over any states that are degenerate with them. Those within 0.3 eV can differ, since a flatter band nearby can outweigh that state.", "The rest of the states lies in shells that aren't named, such as most elements' outer s, or in no orbital, as between the atoms. Most metals' empty p shells aren't projected on, so their neighbours' counts and shares take in part of that weight.", "The empty d shell of Sr is projected on for the shares, and not for the counts.", "The d shell of Sr is wide enough to take in part of the neighbours' states, so its weight in the filled states can be too high.", "These states are calculated without spin–orbit coupling, which would split I 5p and In 5p.", "The remaining notes are on the crystal's structure and ground state.", "The gap of a halide in r²SCAN+rVV10 is typically 25 to 35% too narrow, by our tests.", "With spin–orbit coupling a gap in r²SCAN+rVV10 is usually too narrow, so it needn't be nearer the real one than the gap without."], "structure": {"cell": {"a": 4.707, "b": 15.04, "c": 11.833}, "sites": [["Sr", "4a", 0, 0, 0], ["In", "4c", 0, 0.2509, 0.25], ["I", "4c", 0, 0.9131, 0.25], ["I", "8f", 0, 0.3568, 0.5599]], "relaxed_in": "r²SCAN+rVV10", "starting_structure": "a calculated one from the Alexandria database"}, "values": {"filled_shells": {"In 5s": {"electrons_per_atom": 2.0, "centre_eV": -2.52, "lower_mark_eV": -4.0, "upper_mark_eV": -0.2}, "In 5p": {"electrons_per_atom": 0.9, "centre_eV": null, "lower_mark_eV": null, "upper_mark_eV": -1.4}, "I 5p": {"electrons_per_atom": 5.6, "centre_eV": -1.71, "lower_mark_eV": -2.9, "upper_mark_eV": -0.7}}, "shares_within_0.3_eV_of_the_valence_band_top_percent": {"I 5p": 58, "In 5s": 36, "Sr 4d": 4, "In 5p": 1, "the rest": 2}, "shares_within_0.3_eV_of_the_conduction_band_bottom_percent": {"In 5p": 59, "Sr 4d": 19, "I 5p": 6, "the rest": 17}, "shares_of_the_highest_filled_state_percent": {"I 5p": 59, "In 5s": 38, "In 5p": 1, "the rest": 2}, "shares_of_the_lowest_empty_state_percent": {"In 5p": 55, "Sr 4d": 19, "I 5p": 4, "the rest": 21}}, "ground_state": {"method": "r²SCAN+rVV10", "program": "our DFT code", "energy_above_hull_meV_per_atom": 24, "magnetic_order": "none"}, "notes_on_the_results": {"notes": ["Part of In 5p lies far down, among the s bands, which pull its lower mark down to −11.9 eV, and can pull its centre too, which comes out at −3.50 eV, so neither is given as a value."]}, "run_times": {"this_property": ["Our DFT code, r²SCAN+rVV10 single point with density of states, 2 runs (10 atoms, 108 k-points, 845-point k-mesh for the density of states): 39 to 72 s each on 16 vCPUs (Intel Xeon).", "Of these, the runs added for the analysis of the shells (methods run: r²SCAN+rVV10) used 19 vCPU-minutes.", "Of these, the runs added for the analysis of the band edges (methods run: r²SCAN+rVV10) used 10 vCPU-minutes.", "A calculation may also rest on runs that weren't added for it."]}}